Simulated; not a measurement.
{"formula": "AgGaS2", "space_group": "I-42d", "property": "the electronic and static permittivities, Born charges and optical vibrations at Γ", "method": {"name": "the dielectric response, starting from the crystal as relaxed in r²SCAN+rVV10", "program": "our DFT code", "run_in": "r²SCAN+rVV10", "as_run": ["Our DFT code calculated the response to a field by perturbation theory in r²SCAN, and the vibrations at Γ from displacements in r²SCAN+rVV10, for the relaxed crystal."], "by_quantity": ["birefringence: r²SCAN, of the electrons alone, at long wavelengths; in size", "electronic permittivity: r²SCAN", "refractive index: r²SCAN, of the electrons alone, at long wavelengths"], "in_general": "Perturbation theory gives the electronic permittivity and, except in most magnets, the Born charges. Where it can't take the ground state's functional, another stands in. Harmonic vibrations give the ions' part. Against measurements, r²SCAN's electronic permittivity was typically 5% off (HSE06's 2%), at worst 31% high or 66% low, and the top frequency 3%. Across 120 crystals, r²SCAN's static permittivity was typically 4% off below 20, and 21% above. Our DFT code gives the electrons' response and force constants. A repeat uses VASP. Our own scripts take slopes where runs give only forces or Berry phases, impose symmetry and sum rules, find the modes, and apply Gonze and Lee's formulas."}, "notes": ["Our DFT code calculated the response to a field by perturbation theory in r²SCAN, and the vibrations at Γ from displacements in r²SCAN+rVV10, for the relaxed crystal."], "values": {"electronic_permittivity": "6.27 (in r²SCAN)", "static_permittivity": 8.9, "refractive_index": "2.503 (in r²SCAN)", "birefringence": "0.067 (in r²SCAN)", "lowest_optical_vibration_at_Γ_in_cm⁻¹": 30, "highest_vibration_at_Γ_without_the_longitudinal_shift_in_cm⁻¹": 367, "highest_vibration_at_Γ_with_the_longitudinal_shift_in_cm⁻¹": 395}, "structure": {"cell": {"a": 5.736, "c": 10.312}, "sites": [["Ag", "4a", 0, 0, 0], ["Ga", "4b", 0, 0, 0.5], ["S", "8d", 0.2883, 0.25, 0.125]], "relaxed_in": "r²SCAN+rVV10", "starting_structure": "a measured one from the Crystallography Open Database"}, "notes_on_the_results": {"notes": ["Electronic permittivity ε∞, with the ions held: 6.38 in the plane of a and b and 6.04 along c, with a mean of 6.27. Well below the gap and above the vibrations, the mean gives a refractive index of 2.503, and the birefringence is 0.067, with the lower index for a field along c.", "Born charges in e, as means over directions: Ag +1.03, Ga +2.76, S −1.90 (principal values −2.76, −1.68 and −1.25).", "Static permittivity, with the ions free and the cell held: 8.87 in the plane of a and b and 8.92 along c, with a mean of 8.89. Of the 2.62 that the ions add to the mean, 0.92 comes from the vibration at 321 cm⁻¹ (kinetic energy 60% S and 39% Ga), 0.63 from that at 209 cm⁻¹ (81% S and 12% Ga) and 0.33 from that at 363 cm⁻¹ (81% S and 19% Ga). The lowest vibration that adds 0.1 or more is at 159 cm⁻¹ (61% Ga, 20% Ag and 19% S), and adds 0.13. The polar vibrations' mean frequency, weighted by what each adds and taken over inverse squares, is 256 cm⁻¹. That leaves out those under 159 cm⁻¹, which together add only 0.08.", "Optical vibrations at Γ, without the longitudinal shift, in cm⁻¹: 30* (×2), 57, 64*, 98* (×2), 159* (×2), 190, 209*, 225* (×2), 248, 295, 321* (×2), 333, 362, 363*, 367* (×2). Those marked * are infrared-active. The lowest one's kinetic energy is 80% Ag and 15% S, and the highest one's 82% S and 18% Ga. With the field that a long polar wave brings, the highest frequency in any direction is 395 cm⁻¹, and that vibration's kinetic energy is 76% S and 24% Ga."]}, "run_times": {"this_calculation": ["Our DFT code, r²SCAN+rVV10 finite-difference Γ-point phonons with their ground state (8 atoms, 5×5×5 k-mesh): 4.2 min on 16 vCPUs (Intel Xeon).", "Our DFT code, r²SCAN DFPT permittivity and Born charges with their ground state (8 atoms, 5×5×5 k-mesh, 6×6×6 k-mesh for the field's response in a reduced basis): 3.1 min on 16 vCPUs (Intel Xeon).", "Together these used 2.0 vCPU-hours."]}}